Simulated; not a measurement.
{"formula": "Hf2ZnSi2", "space_group": "C2/m", "property": "orbital make-up of the electronic states", "method": {"name": "r²SCAN, with Löwdin's projections of the states", "program": "our DFT code", "known_error": "In our tests on 61 crystals, our DFT code and VASP agreed within 0.05 eV on a centre and 1 point on a share nine times in ten, but another choice of orbitals often changes a share by 10 to 60% of itself, and typically moves a centre by 0.1 eV, or by 0.3 for an early metal's d and 0.7 for a metal's p."}, "notes": ["Our DFT code projects the states on free atoms' orbitals, made orthogonal by Löwdin's method, and our own script averages over energy, so counts and shares are approximate.", "A shell's centre is the mean energy of the middle 80% of its filled states, over all its element's atoms, and its marks are the means around their 10% and 90% points. Its count includes its share of the bonds, so a formally empty shell has one too.", "In our tests against measurement (in arXiv:1505.05245 and arXiv:2007.11150), r²SCAN put the d states of Zn and Cd 1.6 to 3.2 eV too high.", "Energies are from the Fermi level, and states are counted down to −17 eV. A shell may have gaps between its marks, so its centre is a mean and needn't be a level. Weight in a distant band can pull a mark far out, and the centre too.", "Densities of states are of both spins, and are converged to about 5%, except beside narrow peaks and in dips. Those at the Fermi level are averaged over about 0.1 eV, so beside a steep edge they take in its tail.", "The rest of the states lies in shells that aren't named, such as most elements' outer s, or in no orbital, as between the atoms. Most metals' empty p shells aren't projected on, so their neighbours' counts and shares take in part of that weight.", "These states are calculated without spin–orbit coupling, which would split Hf 5d."], "values": {"filled_shells": {"Hf 5d": {"electrons_per_atom": 3.4, "centre_eV": -2.77, "lower_mark_eV": -7.6, "upper_mark_eV": -0.7}, "Zn 3d": {"electrons_per_atom": 9.9, "centre_eV": -8.41, "lower_mark_eV": -8.8, "upper_mark_eV": -7.9}, "Si 3p": {"electrons_per_atom": 3.2, "centre_eV": -4.22, "lower_mark_eV": -8.1, "upper_mark_eV": -1.8}}, "states_at_the_fermi_level_per_eV_per_atom": 0.24, "mean_states_per_eV_per_atom_in_ranges_from_the_fermi_level": {"−1.5 to 0 eV": 0.38, "−0.3 to 0 eV": 0.22, "0 to 0.3 eV": 0.24, "0 to 1.5 eV": 0.39}, "shares_at_the_fermi_level_percent": {"Hf 5d": 77, "Si 3p": 11, "Zn 3d": 1, "the rest": 11}, "states_at_the_fermi_level_per_eV_per_atom_of_its_element": {"Hf 5d": 0.46, "Zn 3d": 0.011, "Si 3p": 0.063}}, "structure": {"cell": {"a": 10.033, "b": 3.831, "c": 9.461, "beta": 116.28}, "sites": [["Hf", "4i", 0.0129, 0, 0.1787], ["Hf", "4i", 0.1933, 0, 0.6062], ["Zn", "4i", 0.294, 0, 0.1648], ["Si", "4i", 0.3643, 0, 0.9376], ["Si", "4i", 0.4651, 0, 0.6047]], "relaxed_in": "r²SCAN", "starting_structure": "a calculated one from the Alexandria database"}, "ground_state": {"method": "r²SCAN", "program": "our DFT code", "energy_above_hull_meV_per_atom": 70, "magnetic_order": "none"}, "notes_on_the_results": {"notes": ["Within 1.5 eV of the Fermi level the density of states, per eV and atom and averaged over about 0.1 eV, is highest (0.56) at the lower end of that range. Within 1.5 eV of the Fermi level it is lowest (0.21) at −0.05 eV."]}, "run_times": {"this_property": ["Our DFT code, r²SCAN single point with density of states (10 atoms, 10×10×10 k-mesh, 19×19×19 k-mesh for the density of states): 88 s on 16 vCPUs (AMD EPYC)."]}}